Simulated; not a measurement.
{"material": "amorphous Zn₀.₉Al₀.₁O₀.₇₆N₀.₁₉ on Si", "family": "amorphous insulators on silicon, germanium and other cubic channels", "design": {"channel": "Si", "host": "Zn", "guest": "Al", "share": 0.1, "nitrogen": 0.2}, "what": "one periodic stack of amorphous Zn₀.₉Al₀.₁O₀.₇₆N₀.₁₉ and Si(001), with two interfaces", "formula": "Al8Zn72N18O73Si88", "method": "A stack is periodic, with two abrupt interfaces on Si(001), and has no native oxide, interlayer, hydrogen or fixed charge. The insulator has just enough extra anions to take the electrons of the faces' cut bonds. The insulator was melted and quenched between the faces by the learned potential PET-MAD, with every mass set to 25 u, under restraints that keep the channel whole, its back bonds free of anions, the anions apart and the film unpolarised. Then r²SCAN relaxed it for up to about eight steps at one k-point, with the channel's inner planes held, and lined up the two sides by the potentials at their atoms. The insulator's edges are medians over 6 cells of the glass alone, which PET-MAD quenched and r²SCAN relaxed. They are from PBE0 with 1/ε∞ of exact exchange, in one snapshot of PET-MAD's zero-point and 300 K vibrations. The channel's edges are HSE06's at r²SCAN's lattice, with the valence edge raised as spin–orbit coupling raises r²SCAN's. The code is our DFT code, but for the channel's lattice and spin–orbit shift and the glass's ε∞, which are VASP's.", "check_against_measurements": {"summary": "This method failed its check, against internal photoemission from one group on 12 channels and photoemission from seven groups on silicon. Between channels, a change in the insulator's conduction edge over the channel's valence edge was 0.68 eV off (root mean square), where 0.5 was allowed and predicting no change gives 0.70. A change of insulator was 0.69 eV off for electrons, against 0.64, and 0.87 for holes, against 0.92. Without silica, both were about twice as far off as predicting no change. Against internal photoemission, the conduction edges of insulators other than silica lay 0.5 eV too low on silicon, on average, and 0.5 eV too high on germanium. Barriers for holes were 0.7 eV too high on average, and Al₂O₃'s and HfO₂'s on silicon 0.9 to 2.3 eV too high. Nine of the alloy channels weren't compared, SiGe among them. The channel's gap, which the barrier for electrons subtracts, is unchecked, as are the density, the permittivity and the bonds.", "properties": {}}, "caveats": ["The potential feels no long-range field, and it sets where the ions near the interface end up, and so the interface's dipole. Melting eight pairs again in r²SCAN moved their mean barriers by up to 0.7 eV, and the standard errors leave that out.", "A stack has a gap if r²SCAN gives it over 0.3 eV at its one k-point. The others are averaged in, and the mean is unsound if they are the majority.", "By our own rule, a cell is partly crystallised if its cations' strongest Bragg peak is over half a perfect crystal's. Glassy ones have 0.15 to 0.4 of it, and some lie between.", "The hybrid's gaps of these glasses can miss those of real films by about 2 eV either way. Silica's is 9.9 eV against a measured 8.9 (Afanas'ev and Stesmans, 2000)."], "this_stack": {"electron_barrier_ev": null, "hole_barrier_ev": null, "r2scan_gap_at_one_k_point_ev": 0.017}, "mean_of_all_stacks": {"electron_barrier_ev": null, "hole_barrier_ev": null, "percent_with_a_gap": 30.0}, "partly_crystallised": false, "strongest_bragg_peak_of_the_cations": 0.131, "mean_atom_of_the_channel_faces": {"bonds_to_insulator_anions": 2.0, "bonds_to_insulator_cations": 0.188, "bonds_along_the_face": 0.0, "share_with_under_four_bonds": 0.0}, "largest_force_left_ev_angstrom": 0.101, "quench_ps": 15.9, "structure_from_learned_potential": {"lattice_angstrom": [[10.88, 0.0, 0.0], [0.0, 10.88, 0.0], [0.0, 0.0, 33.983]], "sites_fractional": [["Si", 0.9962, 0.0104, 0.4094], ["Si", 0.299, 0.3063, 0.4082], ["Si", 0.0079, 0.5167, 0.3968], ["Si", 0.2223, 0.7138, 0.3968], ["Si", 0.5153, 0.0244, 0.4068], ["Si", 0.7276, 0.2421, 0.4012], ["Si", 0.5017, 0.5116, 0.4007], ["Si", 0.7091, 0.7059, 0.41], ["Si", 0.1334, 0.3749, 0.3634], ["Si", 0.3761, 0.137, 0.3656], ["Si", 0.1139, 0.8765, 0.3649], ["Si", 0.3756, 0.6242, 0.3574], ["Si", 0.6208, 0.3805, 0.36], ["Si", 0.8811, 0.1329, 0.3628], ["Si", 0.6229, 0.8708, 0.368], ["Si", 0.86, 0.6264, 0.3615], ["Si", 0.0049, 0.2528, 0.3216], ["Si", 0.2481, 0.003, 0.3246], ["Si", 0.9944, 0.751, 0.3218], ["Si", 0.2491, 0.498, 0.3196], ["Si", 0.4991, 0.2496, 0.3209], ["Si", 0.7522, 0.9978, 0.3242], ["Si", 0.5025, 0.7559, 0.3215], ["Si", 0.7485, 0.4982, 0.3197], ["Si", 0.125, 0.125, 0.2801], ["Si", 0.375, 0.375, 0.2801], ["Si", 0.125, 0.625, 0.2801], ["Si", 0.375, 0.875, 0.2801], ["Si", 0.625, 0.125, 0.2801], ["Si", 0.875, 0.375, 0.2801], ["Si", 0.625, 0.625, 0.2801], ["Si", 0.875, 0.875, 0.2801], ["Si", 0.0, 0.0, 0.2401], ["Si", 0.25, 0.25, 0.2401], ["Si", 0.0, 0.5, 0.2401], ["Si", 0.25, 0.75, 0.2401], ["Si", 0.5, 0.0, 0.2401], ["Si", 0.75, 0.25, 0.2401], ["Si", 0.5, 0.5, 0.2401], ["Si", 0.75, 0.75, 0.2401], ["Si", 0.125, 0.375, 0.2001], ["Si", 0.375, 0.125, 0.2001], ["Si", 0.125, 0.875, 0.2001], ["Si", 0.375, 0.625, 0.2001], ["Si", 0.625, 0.375, 0.2001], ["Si", 0.875, 0.125, 0.2001], ["Si", 0.625, 0.875, 0.2001], ["Si", 0.875, 0.625, 0.2001], ["Si", 0.0, 0.25, 0.1601], ["Si", 0.25, 0.0, 0.1601], ["Si", 0.0, 0.75, 0.1601], ["Si", 0.25, 0.5, 0.1601], ["Si", 0.5, 0.25, 0.1601], ["Si", 0.75, 0.0, 0.1601], ["Si", 0.5, 0.75, 0.1601], ["Si", 0.75, 0.5, 0.1601], ["Si", 0.125, 0.125, 0.1201], ["Si", 0.375, 0.375, 0.1201], ["Si", 0.125, 0.625, 0.1201], ["Si", 0.375, 0.875, 0.1201], ["Si", 0.625, 0.125, 0.1201], ["Si", 0.875, 0.375, 0.1201], ["Si", 0.625, 0.625, 0.1201], ["Si", 0.875, 0.875, 0.1201], ["Si", 0.9996, 0.0008, 0.0797], ["Si", 0.2491, 0.2484, 0.0794], ["Si", 0.9964, 0.5021, 0.0794], ["Si", 0.2478, 0.7518, 0.0794], ["Si", 0.4978, 0.001, 0.078], ["Si", 0.7478, 0.2514, 0.079], ["Si", 0.5002, 0.4989, 0.0806], ["Si", 0.7435, 0.7561, 0.0797], ["Si", 0.1166, 0.3704, 0.0404], ["Si", 0.373, 0.1243, 0.0372], ["Si", 0.1245, 0.8765, 0.0388], ["Si", 0.3708, 0.6201, 0.0415], ["Si", 0.6213, 0.3755, 0.0387], ["Si", 0.8686, 0.1218, 0.0399], ["Si", 0.6175, 0.8754, 0.0361], ["Si", 0.8678, 0.6299, 0.0409], ["Si", 0.0113, 0.2265, 0.9996], ["Si", 0.2292, 0.0183, 0.9964], ["Si", 0.9703, 0.7751, 0.0016], ["Si", 0.2607, 0.4769, 0.0028], ["Si", 0.4746, 0.2747, 0.9976], ["Si", 0.762, 0.985, 0.9971], ["Si", 0.5081, 0.7212, 0.9993], ["Si", 0.7262, 0.5241, 0.0009], ["Zn", 0.3331, 0.2377, 0.5487], ["Zn", 0.7643, 0.5116, 0.802], ["Zn", 0.6176, 0.1024, 0.6935], ["N", 0.1011, 0.6959, 0.6486], ["O", 0.19, 0.6872, 0.8976], ["O", 0.5281, 0.4926, 0.5196], ["N", 0.7293, 0.2542, 0.5582], ["Zn", 0.6904, 0.8501, 0.7685], ["Zn", 0.9676, 0.0007, 0.5708], ["N", 0.3724, 0.6456, 0.586], ["Zn", 0.0804, 0.7748, 0.8614], ["O", 0.2432, 0.4826, 0.5089], ["O", 0.9978, 0.5047, 0.9087], ["Zn", 0.6685, 0.8046, 0.5768], ["Zn", 0.4047, 0.3237, 0.912], ["N", 0.7056, 0.2398, 0.7938], ["Zn", 0.1398, 0.2456, 0.849], ["O", 0.8718, 0.9759, 0.434], ["O", 0.9997, 0.0409, 0.9092], ["Zn", 0.831, 0.9593, 0.8547], ["O", 0.3589, 0.903, 0.8774], ["Zn", 0.8321, 0.5526, 0.5529], ["Zn", 0.4004, 0.3903, 0.6376], ["Zn", 0.0013, 0.4633, 0.8494], ["N", 0.8689, 0.8803, 0.9833], ["O", 0.4178, 0.4924, 0.8979], ["Zn", 0.4282, 0.2943, 0.724], ["O", 0.4568, 0.2597, 0.5093], ["O", 0.3663, 0.3781, 0.9879], ["Zn", 0.8506, 0.8825, 0.4825], ["O", 0.1305, 0.2182, 0.6683], ["O", 0.4461, 0.9546, 0.5591], ["Zn", 0.7854, 0.7163, 0.8579], ["O", 0.6143, 0.1113, 0.638], ["O", 0.018, 0.165, 0.5895], ["Zn", 0.3684, 0.1296, 0.4787], ["O", 0.8757, 0.2793, 0.7267], ["O", 0.7902, 0.9459, 0.5805], ["Zn", 0.2649, 0.8148, 0.7073], ["O", 0.5606, 0.4209, 0.6165], ["O", 0.1627, 0.9373, 0.6887], ["Zn", 0.4528, 0.8826, 0.832], ["O", 0.0296, 0.7247, 0.9597], ["Zn", 0.8972, 0.2955, 0.5756], ["O", 0.629, 0.1251, 0.4135], ["N", 0.9605, 0.2626, 0.9513], ["Zn", 0.491, 0.0081, 0.6117], ["Al", 0.7292, 0.3125, 0.7444], ["Zn", 0.0644, 0.4744, 0.5279], ["O", 0.7839, 0.74, 0.4522], ["Zn", 0.2834, 0.5547, 0.8639], ["Zn", 0.9871, 0.2558, 0.7698], ["Zn", 0.7353, 0.085, 0.549], ["Zn", 0.1243, 0.2307, 0.4899], ["Zn", 0.1912, 0.6548, 0.4857], ["N", 0.777, 0.2745, 0.4475], ["Zn", 0.3389, 0.8734, 0.4631], ["Al", 0.0889, 0.1554, 0.9321], ["O", 0.7886, 0.5055, 0.5003], ["Zn", 0.9476, 0.7372, 0.788], ["O", 0.649, 0.6513, 0.8866], ["O", 0.7057, 0.6243, 0.5854], ["Zn", 0.6144, 0.3334, 0.5252], ["N", 0.0315, 0.6461, 0.5147], ["O", 0.0498, 0.0797, 0.7592], ["O", 0.8903, 0.5916, 0.8285], ["Zn", 0.5847, 0.8235, 0.6867], ["Al", 0.7745, 0.6052, 0.7208], ["N", 0.1248, 0.127, 0.9841], ["Zn", 0.3928, 0.1616, 0.8263], ["O", 0.2526, 0.8272, 0.5123], ["O", 0.7276, 0.4763, 0.7497], ["Zn", 0.3369, 0.5696, 0.703], ["O", 0.2196, 0.1168, 0.8169], ["O", 0.9874, 0.3292, 0.5046], ["Zn", 0.3097, 0.8119, 0.9239], ["O", 0.2821, 0.967, 0.9537], ["Zn", 0.3004, 0.507, 0.5607], ["O", 0.8083, 0.8455, 0.8106], ["O", 0.4453, 0.745, 0.9557], ["O", 0.2006, 0.534, 0.9641], ["Zn", 0.2601, 0.4368, 0.7898], ["Al", 0.2359, 0.7213, 0.7828], ["O", 0.9815, 0.9258, 0.5177], ["O", 0.3458, 0.125, 0.7224], ["Zn", 0.0265, 0.5523, 0.6257], ["O", 0.9161, 0.8173, 0.8813], ["N", 0.9176, 0.9832, 0.6626], ["Zn", 0.2615, 0.9988, 0.5672], ["Zn", 0.0522, 0.6356, 0.7023], ["O", 0.516, 0.2421, 0.9526], ["N", 0.3289, 0.4028, 0.6893], ["Zn", 0.6016, 0.1304, 0.9136], ["Zn", 0.5139, 0.6207, 0.9216], ["N", 0.2305, 0.1158, 0.5214], ["O", 0.4214, 0.7247, 0.6996], ["O", 0.4911, 0.0334, 0.8046], ["O", 0.2521, 0.2488, 0.4501], ["Zn", 0.2189, 0.1685, 0.7599], ["O", 0.1516, 0.3363, 0.7497], ["Zn", 0.6413, 0.0868, 0.7764], ["Zn", 0.0758, 0.7863, 0.5446], ["Al", 0.8672, 0.3844, 0.473], ["Zn", 0.5523, 0.9244, 0.5015], ["Zn", 0.6909, 0.5253, 0.6336], ["Al", 0.8912, 0.4009, 0.9297], ["O", 0.9156, 0.6639, 0.7379], ["O", 0.5769, 0.7602, 0.5251], ["O", 0.7126, 0.0596, 0.9576], ["O", 0.1169, 0.8981, 0.5868], ["O", 0.8, 0.5453, 0.6739], ["N", 0.1047, 0.7994, 0.807], ["Zn", 0.7578, 0.9682, 0.638], ["Zn", 0.2473, 0.684, 0.6207], ["O", 0.6136, 0.6171, 0.985], ["O", 0.1023, 0.0452, 0.4413], ["O", 0.1108, 0.6196, 0.4105], ["N", 0.6061, 0.9691, 0.7313], ["Zn", 0.4966, 0.6062, 0.8244], ["O", 0.2015, 0.6563, 0.7352], ["Zn", 0.9991, 0.0131, 0.7109], ["N", 0.46, 0.9923, 0.4544], ["O", 0.2916, 0.3491, 0.5916], ["Zn", 0.8902, 0.3837, 0.6802], ["O", 0.6024, 0.2661, 0.716], ["O", 0.3934, 0.306, 0.786], ["Zn", 0.8481, 0.1357, 0.9267], ["Zn", 0.4798, 0.727, 0.7545], ["O", 0.2099, 0.2029, 0.9018], ["O", 0.66, 0.7162, 0.7281], ["Zn", 0.1282, 0.9705, 0.7983], ["Zn", 0.91, 0.6351, 0.4743], ["O", 0.7154, 0.9948, 0.5007], ["Zn", 0.3228, 0.0606, 0.8996], ["Al", 0.0988, 0.6053, 0.9331], ["Zn", 0.9482, 0.1513, 0.6455], ["O", 0.6061, 0.8616, 0.6324], ["N", 0.3278, 0.6012, 0.8075], ["Zn", 0.3961, 0.4153, 0.4824], ["N", 0.4024, 0.416, 0.4254], ["O", 0.7919, 0.3541, 0.8903], ["Zn", 0.3962, 0.7824, 0.549], ["O", 0.3297, 0.8492, 0.7664], ["O", 0.9463, 0.4844, 0.4399], ["O", 0.6108, 0.4745, 0.829], ["Zn", 0.682, 0.4816, 0.8822], ["O", 0.7527, 0.0986, 0.8774], ["N", 0.598, 0.6059, 0.4282], ["Zn", 0.1787, 0.2145, 0.61], ["O", 0.3177, 0.0853, 0.6192], ["O", 0.2807, 0.7281, 0.4413], ["O", 0.4573, 0.1777, 0.8808], ["Zn", 0.5551, 0.3263, 0.8044], ["O", 0.5569, 0.7656, 0.8049], ["Zn", 0.2582, 0.079, 0.6732], ["Zn", 0.0497, 0.8695, 0.6429], ["Zn", 0.6178, 0.6125, 0.4864], ["Zn", 0.5335, 0.567, 0.5722], ["Zn", 0.4314, 0.9913, 0.7495], ["Zn", 0.8019, 0.2407, 0.8423], ["Zn", 0.6677, 0.2642, 0.6131], ["Al", 0.1643, 0.3536, 0.6962], ["O", 0.0533, 0.4603, 0.6797], ["Zn", 0.7638, 0.1067, 0.4611], ["O", 0.1757, 0.4233, 0.8434], ["O", 0.9667, 0.4676, 0.5809], ["O", 0.7927, 0.4744, 0.9621], ["O", 0.837, 0.289, 0.6364], ["Zn", 0.1308, 0.9879, 0.4943], ["O", 0.9722, 0.2868, 0.8271], ["Zn", 0.9425, 0.8875, 0.9321]]}, "structure_after_r2scan": {"lattice_angstrom": [[10.88, 0.0, 0.0], [0.0, 10.88, 0.0], [0.0, 0.0, 33.983]], "sites_fractional": [["Si", 0.9946, 0.0166, 0.409], ["Si", 0.3058, 0.3039, 0.4065], ["Si", 0.0121, 0.5149, 0.3948], ["Si", 0.2231, 0.7161, 0.396], ["Si", 0.5225, 0.0217, 0.4054], ["Si", 0.7293, 0.2431, 0.4002], ["Si", 0.5063, 0.5141, 0.3992], ["Si", 0.7175, 0.7047, 0.4088], ["Si", 0.1385, 0.3728, 0.3629], ["Si", 0.3804, 0.1345, 0.3649], ["Si", 0.1157, 0.8815, 0.3654], ["Si", 0.3771, 0.6279, 0.3568], ["Si", 0.6238, 0.3809, 0.359], ["Si", 0.8816, 0.1361, 0.3618], ["Si", 0.6291, 0.8694, 0.3674], ["Si", 0.8635, 0.6251, 0.3604], ["Si", 0.0067, 0.2543, 0.321], ["Si", 0.2494, 0.004, 0.3242], ["Si", 0.9969, 0.7532, 0.3221], ["Si", 0.2511, 0.4994, 0.3195], ["Si", 0.5006, 0.2501, 0.3206], ["Si", 0.7539, 0.9988, 0.3237], ["Si", 0.5052, 0.7573, 0.321], ["Si", 0.7499, 0.499, 0.319], ["Si", 0.125, 0.125, 0.2801], ["Si", 0.375, 0.375, 0.2801], ["Si", 0.125, 0.625, 0.2801], ["Si", 0.375, 0.875, 0.2801], ["Si", 0.625, 0.125, 0.2801], ["Si", 0.875, 0.375, 0.2801], ["Si", 0.625, 0.625, 0.2801], ["Si", 0.875, 0.875, 0.2801], ["Si", 0.0, 0.0, 0.2401], ["Si", 0.25, 0.25, 0.2401], ["Si", 0.0, 0.5, 0.2401], ["Si", 0.25, 0.75, 0.2401], ["Si", 0.5, 0.0, 0.2401], ["Si", 0.75, 0.25, 0.2401], ["Si", 0.5, 0.5, 0.2401], ["Si", 0.75, 0.75, 0.2401], ["Si", 0.125, 0.375, 0.2001], ["Si", 0.375, 0.125, 0.2001], ["Si", 0.125, 0.875, 0.2001], ["Si", 0.375, 0.625, 0.2001], ["Si", 0.625, 0.375, 0.2001], ["Si", 0.875, 0.125, 0.2001], ["Si", 0.625, 0.875, 0.2001], ["Si", 0.875, 0.625, 0.2001], ["Si", 0.0, 0.25, 0.1601], ["Si", 0.25, 0.0, 0.1601], ["Si", 0.0, 0.75, 0.1601], ["Si", 0.25, 0.5, 0.1601], ["Si", 0.5, 0.25, 0.1601], ["Si", 0.75, 0.0, 0.1601], ["Si", 0.5, 0.75, 0.1601], ["Si", 0.75, 0.5, 0.1601], ["Si", 0.125, 0.125, 0.1201], ["Si", 0.375, 0.375, 0.1201], ["Si", 0.125, 0.625, 0.1201], ["Si", 0.375, 0.875, 0.1201], ["Si", 0.625, 0.125, 0.1201], ["Si", 0.875, 0.375, 0.1201], ["Si", 0.625, 0.625, 0.1201], ["Si", 0.875, 0.875, 0.1201], ["Si", 0.0011, 0.9999, 0.0791], ["Si", 0.2502, 0.2464, 0.0793], ["Si", 0.9992, 0.5001, 0.0793], ["Si", 0.2495, 0.7494, 0.0791], ["Si", 0.5015, 0.998, 0.078], ["Si", 0.7507, 0.2482, 0.0789], ["Si", 0.4997, 0.4981, 0.0803], ["Si", 0.7468, 0.7534, 0.0792], ["Si", 0.1179, 0.3676, 0.0395], ["Si", 0.3748, 0.1199, 0.0375], ["Si", 0.1265, 0.8737, 0.0381], ["Si", 0.369, 0.6162, 0.0396], ["Si", 0.6221, 0.3717, 0.0394], ["Si", 0.8717, 0.1208, 0.038], ["Si", 0.623, 0.8739, 0.0348], ["Si", 0.8725, 0.627, 0.04], ["Si", 0.0163, 0.2238, 0.9976], ["Si", 0.2338, 0.0138, 0.9961], ["Si", 0.9763, 0.771, 0.0004], ["Si", 0.2627, 0.4679, 0.0005], ["Si", 0.478, 0.2681, 0.9985], ["Si", 0.7712, 0.9805, 0.9949], ["Si", 0.5127, 0.7168, 0.9999], ["Si", 0.7306, 0.5161, 0.002], ["Zn", 0.3423, 0.229, 0.5458], ["Zn", 0.7761, 0.514, 0.8051], ["Zn", 0.6344, 0.1027, 0.6923], ["N", 0.1218, 0.6868, 0.6466], ["O", 0.2036, 0.674, 0.8974], ["O", 0.5395, 0.4862, 0.5182], ["N", 0.7461, 0.2511, 0.5564], ["Zn", 0.7209, 0.8512, 0.7624], ["Zn", 0.9879, 0.9959, 0.5691], ["N", 0.3973, 0.6382, 0.5856], ["Zn", 0.1053, 0.7694, 0.8601], ["O", 0.259, 0.4828, 0.5079], ["O", 0.9822, 0.5143, 0.9068], ["Zn", 0.6923, 0.7971, 0.5746], ["Zn", 0.4008, 0.3079, 0.9156], ["N", 0.7227, 0.2331, 0.7924], ["Zn", 0.1558, 0.2343, 0.8498], ["O", 0.8696, 0.9748, 0.4321], ["O", 0.0248, 0.0383, 0.9063], ["Zn", 0.8393, 0.9328, 0.8511], ["O", 0.3746, 0.8935, 0.8768], ["Zn", 0.8725, 0.5645, 0.5494], ["Zn", 0.4236, 0.387, 0.6358], ["Zn", 0.0209, 0.452, 0.8452], ["N", 0.8786, 0.8765, 0.9801], ["O", 0.4555, 0.4729, 0.8981], ["Zn", 0.4477, 0.2902, 0.7227], ["O", 0.4684, 0.2533, 0.5068], ["O", 0.3703, 0.3702, 0.9856], ["Zn", 0.8577, 0.8813, 0.481], ["O", 0.151, 0.2125, 0.6667], ["O", 0.4635, 0.9516, 0.5561], ["Zn", 0.8521, 0.6458, 0.8824], ["O", 0.6342, 0.1071, 0.6362], ["O", 0.0364, 0.1602, 0.5878], ["Zn", 0.3778, 0.1226, 0.4764], ["O", 0.8934, 0.2736, 0.726], ["O", 0.8117, 0.9401, 0.5788], ["Zn", 0.2848, 0.8093, 0.7067], ["O", 0.5844, 0.4202, 0.615], ["O", 0.1838, 0.9297, 0.6861], ["Zn", 0.4741, 0.8739, 0.8319], ["O", 0.0421, 0.7182, 0.9595], ["Zn", 0.9138, 0.2929, 0.5746], ["O", 0.6319, 0.1264, 0.4117], ["N", 0.971, 0.2601, 0.9479], ["Zn", 0.51, 0.0049, 0.6095], ["Al", 0.7485, 0.3116, 0.7443], ["Zn", 0.0844, 0.4587, 0.525], ["O", 0.7962, 0.737, 0.4503], ["Zn", 0.3101, 0.5416, 0.8656], ["Zn", 0.0051, 0.2467, 0.7691], ["Zn", 0.7527, 0.0807, 0.5496], ["Zn", 0.1237, 0.2097, 0.4826], ["Zn", 0.206, 0.6506, 0.4881], ["N", 0.7791, 0.2753, 0.4464], ["Zn", 0.3597, 0.8598, 0.4629], ["Al", 0.1048, 0.1551, 0.9315], ["O", 0.8011, 0.5039, 0.4992], ["Zn", 0.9644, 0.7332, 0.7886], ["O", 0.6849, 0.6144, 0.8914], ["O", 0.7349, 0.6187, 0.5825], ["Zn", 0.6262, 0.3268, 0.5241], ["N", 0.036, 0.6349, 0.5153], ["O", 0.0738, 0.0754, 0.7568], ["O", 0.9143, 0.5841, 0.828], ["Zn", 0.6028, 0.818, 0.6828], ["Al", 0.7979, 0.6, 0.7206], ["N", 0.1317, 0.1247, 0.9835], ["Zn", 0.4095, 0.1484, 0.8279], ["O", 0.2721, 0.8142, 0.5121], ["O", 0.7513, 0.4749, 0.7509], ["Zn", 0.3576, 0.5642, 0.7018], ["O", 0.236, 0.1104, 0.8165], ["O", 0.999, 0.3206, 0.5007], ["Zn", 0.3214, 0.8028, 0.9236], ["O", 0.2873, 0.96, 0.9531], ["Zn", 0.3247, 0.5006, 0.5594], ["O", 0.8456, 0.8677, 0.7996], ["O", 0.4563, 0.7373, 0.9547], ["O", 0.1999, 0.5093, 0.9597], ["Zn", 0.2763, 0.4275, 0.7907], ["Al", 0.2559, 0.7148, 0.7821], ["O", 0.9943, 0.9136, 0.5155], ["O", 0.3652, 0.1204, 0.7205], ["Zn", 0.0516, 0.5393, 0.6245], ["O", 0.9365, 0.8041, 0.8807], ["N", 0.938, 0.9772, 0.6606], ["Zn", 0.2771, 0.9913, 0.5649], ["Zn", 0.0737, 0.629, 0.7012], ["O", 0.5204, 0.2279, 0.9541], ["N", 0.3493, 0.397, 0.6872], ["Zn", 0.6155, 0.1238, 0.9144], ["Zn", 0.5507, 0.6156, 0.9261], ["N", 0.2414, 0.1059, 0.5183], ["O", 0.4416, 0.7205, 0.6963], ["O", 0.5091, 0.0256, 0.8034], ["O", 0.2643, 0.2445, 0.4486], ["Zn", 0.2425, 0.1658, 0.76], ["O", 0.1703, 0.3313, 0.7487], ["Zn", 0.6612, 0.0774, 0.7761], ["Zn", 0.085, 0.7758, 0.5445], ["Al", 0.8752, 0.3816, 0.472], ["Zn", 0.5624, 0.9276, 0.5031], ["Zn", 0.7196, 0.5234, 0.6312], ["Al", 0.8848, 0.3934, 0.9279], ["O", 0.9385, 0.6603, 0.7369], ["O", 0.5958, 0.756, 0.5237], ["O", 0.7264, 0.0547, 0.9546], ["O", 0.1328, 0.8899, 0.5847], ["O", 0.8219, 0.5386, 0.6736], ["N", 0.1256, 0.7946, 0.8057], ["Zn", 0.7771, 0.9636, 0.6366], ["Zn", 0.2718, 0.6768, 0.6204], ["O", 0.6196, 0.6122, 0.9855], ["O", 0.0917, 0.0601, 0.4433], ["O", 0.1107, 0.6221, 0.4076], ["N", 0.6197, 0.964, 0.728], ["Zn", 0.5103, 0.6029, 0.818], ["O", 0.2243, 0.6504, 0.7338], ["Zn", 0.0214, 0.0064, 0.709], ["N", 0.4717, 0.9856, 0.453], ["O", 0.3131, 0.3413, 0.5892], ["Zn", 0.9106, 0.3778, 0.6799], ["O", 0.6231, 0.2678, 0.7142], ["O", 0.4068, 0.2947, 0.7851], ["Zn", 0.8648, 0.1252, 0.9225], ["Zn", 0.509, 0.7343, 0.7503], ["O", 0.2333, 0.2022, 0.9032], ["O", 0.6835, 0.7137, 0.7244], ["Zn", 0.1385, 0.9664, 0.7978], ["Zn", 0.9221, 0.6312, 0.4718], ["O", 0.7264, 0.9943, 0.5003], ["Zn", 0.3419, 0.0496, 0.9023], ["Al", 0.1032, 0.5978, 0.9319], ["Zn", 0.9676, 0.1462, 0.644], ["O", 0.625, 0.8577, 0.6286], ["N", 0.3387, 0.5914, 0.8085], ["Zn", 0.4084, 0.4082, 0.4801], ["N", 0.4077, 0.4154, 0.4227], ["O", 0.7847, 0.3395, 0.8895], ["Zn", 0.4202, 0.7748, 0.5492], ["O", 0.3534, 0.8388, 0.7642], ["O", 0.9534, 0.4798, 0.4378], ["O", 0.6187, 0.4688, 0.8251], ["Zn", 0.6405, 0.4418, 0.8821], ["O", 0.7707, 0.0779, 0.8744], ["N", 0.6051, 0.6062, 0.4265], ["Zn", 0.1969, 0.211, 0.609], ["O", 0.3352, 0.0768, 0.6165], ["O", 0.2808, 0.7259, 0.4406], ["O", 0.4736, 0.1669, 0.8813], ["Zn", 0.5699, 0.3149, 0.8024], ["O", 0.5783, 0.7607, 0.8026], ["Zn", 0.2786, 0.0731, 0.6714], ["Zn", 0.0694, 0.8604, 0.6417], ["Zn", 0.6344, 0.6049, 0.4856], ["Zn", 0.5604, 0.5592, 0.5711], ["Zn", 0.448, 0.9877, 0.7489], ["Zn", 0.8142, 0.2276, 0.8422], ["Zn", 0.6875, 0.2618, 0.612], ["Al", 0.185, 0.3471, 0.6954], ["O", 0.0745, 0.4529, 0.6781], ["Zn", 0.7673, 0.1082, 0.4609], ["O", 0.1939, 0.4122, 0.8454], ["O", 0.994, 0.4577, 0.5789], ["O", 0.7923, 0.461, 0.963], ["O", 0.8575, 0.2852, 0.6351], ["Zn", 0.1447, 0.9742, 0.4934], ["O", 0.9885, 0.276, 0.8267], ["Zn", 0.963, 0.889, 0.9304]]}, "definitions": "The barrier for holes is the channel's valence edge less the insulator's, and that for electrons is the insulator's conduction edge less the channel's. By our own rule, the glass's valence edge passes over one filled level for every 20 anions, which in oxides usually puts it 0.2 to 0.7 eV under the highest, and with nitrogen can put it further. Its conduction edge passes over up to as many empty levels that are spread over fewer than ten atoms.", "notes_on_the_results": {"why_null": "Most of this design's stacks have no gap, so charge can cross their interfaces and pin the line-up. The mean barriers are left null, as are those of each stack with no gap."}, "run_times": ["r²SCAN and HSE06 on the channel's crystal in our DFT code (8 atoms): 26 s on 16 vCPUs (Intel Xeon).", "melt, quench and vibrations of the glass with PET-MAD, 6 runs (137 atoms): 1,464 to 2,942 s each on 4 vCPUs (AMD EPYC, Intel Xeon).", "r²SCAN relaxation of the glass in our DFT code, 6 runs (137 atoms): 277 to 1,744 s each on 16 vCPUs (Intel Xeon).", "levels of the glass in our DFT code, once with HSE06 and twice with dielectric-dependent PBE0, 6 runs (137 atoms): 796 to 1,626 s each on 16 vCPUs (Intel Xeon).", "melt and quench of the insulator on the channel with PET-MAD, 10 runs (259 atoms): 1,018 to 1,546 s each on 16 vCPUs (AMD EPYC, Intel Xeon).", "r²SCAN relaxation of the stack in our DFT code, 10 runs (259 atoms): 207 to 738 s each on 16 vCPUs (AMD EPYC, Intel Xeon)."]}